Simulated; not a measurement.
{"formula": "CaLaPd6", "space_group": "P-6m2", "property": "relaxed structure and formation energy", "method": {"name": "r²SCAN", "program": "dft", "known_error": "On alloys and other crystals with few anions or none in our tests, it missed measured formation enthalpies by 0.05 eV per atom and volumes by 1.5% on average. Its competing phases and elements may have used any of our builds. Put on one zero, their energies agreed within 0.13 meV per atom in nine of ten, but about one magnetic run in fifty ended in another state."}, "notes": ["A learned potential took the relaxation's first steps, and DFT finished it. No distortion of lower symmetry was looked for, except any that an order of spins or orbitals brings, so the crystal may be unstable against one.", "The hull is built from a list of measured and predicted phases of these elements, in the same method. Most of those were relaxed by a learned potential and then loosely by DFT, which in a few left the potential's cell as it was.", "In our tests the cohesive energies of 22 transition metals missed by 0.4 eV per atom on average, and a compound carries its elements' errors in proportion.", "The states at the Fermi level are averaged over about 0.1 eV.", "A label such as Pd1 counts that element's sites, in the structure's order.", "The formation energy is relative to fcc Ca, double hcp La and fcc Pd (ferromagnetic in r²SCAN, unlike the real metal; the moments lower that metal by about 10 meV per Pd atom).", "Our list of phases has no other structure of this formula, so none was compared."], "values": {"formation_energy_eV_per_atom": -0.644, "energy_above_hull_meV_per_atom": 63, "cohesive_energy_eV_per_atom": 4.47, "band_gap_eV": 0.0, "states_at_fermi_level_per_eV_per_atom": 0.35, "unenhanced_sommerfeld_coefficient_mJ_per_K2_per_mol_of_atoms": 0.81, "density_g_per_cm3": 9.4, "volume_Å3_per_atom": 18.05, "magnetic_order": "none", "dimensions_of_bonding": 3, "is_polar": false, "nearest_neighbours_Å": {"Pd–Pd": 2.82, "Ca–Pd": 2.96, "La–Pd": 2.97}, "neighbours": {"Ca": "12 Pd (6 at 2.96 and 6 at 2.97 Å) [anticuboctahedron]", "La": "12 Pd at 2.97 Å [anticuboctahedron]", "Pd1": "8 Pd (2 at 2.82, 4 at 2.87 and 2 at 3.12 Å), 2 La at 2.97 Å and 2 Ca at 2.97 Å [anticuboctahedron]", "Pd2": "8 Pd (2 at 2.85, 4 at 2.87 and 2 at 3.09 Å), 2 Ca at 2.96 Å and 2 La at 2.97 Å [anticuboctahedron]"}, "lowest_mixture_of_other_formulas": [{"formula": "Ca2LaPd9", "space_group": "R-3m", "share_of_atoms": 0.75, "formation_energy_eV_per_atom": -0.67, "structure_is_from": "Alexandria"}, {"formula": "LaPd3", "space_group": "Pm-3m", "share_of_atoms": 0.25, "formation_energy_eV_per_atom": -0.82, "structure_is_from": "the Materials Project"}], "energy_above_that_mixture_meV_per_atom": 63}, "structure": {"cell": {"a": 5.942, "c": 4.724}, "sites": [["Ca", "1a", 0, 0, 0], ["La", "1d", "1/3", "2/3", 0.5], ["Pd", "3j", 0.5086, 0.4914, 0], ["Pd", "3k", 0.8268, 0.1732, 0.5]], "relaxed_in": "r²SCAN", "before_relaxation": {"source": "a calculated one from the Alexandria database", "space_group": "P-6m2", "cell": {"a": 5.983, "c": 4.768}, "sites": [["Ca", "1a", 0, 0, 0], ["La", "1d", "1/3", "2/3", 0.5], ["Pd", "3j", 0.5079, 0.4921, 0], ["Pd", "3k", 0.8273, 0.1727, 0.5]]}}, "notes_on_the_results": {"notes": ["No lower state came from starting with parallel spins."]}, "run_times": {"relaxation_and_ground_state": ["The learned potential PET-MAD, first guess at the structure, which DFT may not use (8 atoms): 10 s on 4 vCPUs (AMD EPYC).", "r²SCAN single point, 5 runs (8 atoms): from 11 s (80 k-points, spin-polarised) to 23 s (891 k-points) on 4 vCPUs (AMD EPYC), summing to 80 s.", "r²SCAN relaxation (8 atoms, 392 k-points, 5 steps): 23 s on 4 vCPUs (AMD EPYC).", "r²SCAN single point with band energies (8 atoms, 441 k-points, bands at 148 k-points): 28 s on 4 vCPUs (AMD EPYC).", "Together these used 9.4 vCPU-minutes."]}}